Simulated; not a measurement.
{"formula": "C6H5BrN2O", "space_group": "P2_1/c", "property": "effective masses", "method": {"name": "r²SCAN+rVV10 without spin–orbit coupling or phonons, as the bare bands' conductivity masses, averaged over each edge's carriers at 300 K", "program": "The DFT code and BoltzTraP2 26.3.1"}, "notes": ["A carrier's mass is the harmonic mean over directions.", "The distance to the next band is the least at one k-point, among the states within 0.1 eV of the edge.", "A density-of-states mass gives the effective density of states at 300 K, and can lie under the conductivity mass where a band isn't parabolic.", "The remaining notes are on the crystal's structure and ground state.", "In a crystal of molecules, the gap in r²SCAN+rVV10 was typically 35 to 45% narrower than by G₀W₀ in our tests."], "structure": {"cell": {"a": 12.791, "b": 6.322, "c": 8.341, "beta": 98.14}, "sites": [["C", "4e", 0.1052, 0.098, 0.1435], ["C", "4e", 0.1843, 0.5167, 0.5598], ["C", "4e", 0.1943, 0.7341, 0.5755], ["C", "4e", 0.2704, 0.6641, -0.0001], ["C", "4e", 0.3203, 0.0021, 0.9143], ["C", "4e", 0.3372, 0.7155, 0.4195], ["H", "4e", 0.0184, 0.135, 0.638], ["H", "4e", 0.092, 0.1638, 0.4756], ["H", "4e", 0.1427, 0.6806, 0.1451], ["H", "4e", 0.2782, 0.4933, 0.0042], ["H", "4e", 0.3993, 0.7128, 0.8625], ["O", "4e", 0.0755, 0.019, 0.2657], ["N", "4e", 0.072, 0.216, 0.5824], ["N", "4e", 0.2455, 0.101, 0.9764], ["Br", "4e", 0.4139, 0.1776, 0.8123]], "relaxed_in": "r²SCAN+rVV10", "starting_structure": "a measured one from the Crystallography Open Database"}, "values": {"electron_mass_mₑ": 6.5, "electron_masses_by_direction_mₑ": {"normal to the ab plane": 3.8, "along a": 6.8, "along b": 18}, "electron_density_of_states_mass_mₑ": 5.7, "effective_density_of_conduction_states_at_300_K_per_cm3": 3.4e+20, "conduction_bottom_at": "Γ", "distance_to_the_next_conduction_band_eV": 0.0, "hole_mass_mₑ": 4.3, "hole_masses_by_direction_mₑ": {"at 25° from [101]": 3.3, "along [10−1]": 3.8, "along b": 7.5}, "hole_density_of_states_mass_mₑ": 4.3, "effective_density_of_valence_states_at_300_K_per_cm3": 2.3e+20, "valence_top_at": "Γ", "distance_to_the_next_valence_band_eV": 0.04}, "ground_state": {"method": "r²SCAN+rVV10", "program": "dft", "energy_above_hull_meV_per_atom": 263, "magnetic_order": "none"}, "notes_on_the_results": {"notes": ["The remaining notes are on the crystal's structure and ground state.", "Its volume ends 6% smaller than in the measured structure from which it began. The calculation leaves out thermal and zero-point expansion."], "on_the_method": {"known_error": "We have no test on crystals of molecules or on bands as narrow as its electrons' and holes', whose masses depend strongly on the functional, and whose real carriers often hop as small polarons."}}, "run_times": {"this_property": ["r²SCAN+rVV10 single point with band energies, 5 runs (60 atoms, 18 k-points): from 15 s (bands at 28 k-points) to 46 s (bands at 320 k-points) on 16 vCPUs (AMD EPYC), summing to 2.9 min.", "BoltzTraP2, band interpolation and Boltzmann transport (60 atoms, 10 bands, 304 irreducible k-points): 4 s on 4 vCPUs (AMD EPYC).", "Together these used 46 vCPU-minutes."]}}